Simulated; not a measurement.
{"formula": "PtP2", "space_group": "Pa-3", "property": "point defect", "of": {"defect": "Si on P's site"}, "method": {"name": "DD-RSH-CAM supercell at one k-point, with the atoms held where r²SCAN left them after a search in PBEsol, and corrected for its size", "program": "VASP 6.6.1, with our DFT code for the band gap and the permittivities, and pydefect 0.10.1 for the correction", "known_error": "Four deep acceptors' levels were 0.4 to 1.2 eV deeper than measured."}, "notes": ["Charges from +1 to −1 were calculated, in a supercell of 48 atoms whose images lie 9.9 Å apart. There, at one mean-value k-point, away from Γ, VASP relaxed eight defect structures with PBEsol, and then, with r²SCAN, the best at each charge that the defect held. A relaxation stops, often at its first step in the second functional, once it is predicted to gain under 4 meV more in the first or 8 meV in the second, and that gain is counted. One that runs out of steps may have up to 50 meV left. The size correction (after Kumagai and Oba) uses a static permittivity of 19.9.", "This method can miss carriers that trap themselves on low-spin Co in its oxides, so it may miss one on Pt here, and a shallow level may in truth be deep.", "Only the nearest neighbours are listed, so longer bonds may be left out.", "A shallow level's depth isn't the hybrid's own, since the model takes its mass and permittivity from the study in r²SCAN.", "The remaining notes are on the crystal's structure and ground state.", "The gap in r²SCAN is typically 20 to 30% too narrow, by our tests."], "caution": "Some of these results are doubtful; see the notes after them.", "values": {"host_band_gap_eV": 1.39, "stable_charges": [0, -1], "transition_levels": [{"charges": "0/-1", "above_valence_band_eV": 0.0, "below_conduction_band_eV": 1.39, "kind": "shallow acceptor"}]}, "structure": {"cell": {"a": 5.725}, "sites": [["Pt", "4a", 0, 0, 0], ["P", "8c", 0.39, 0.39, 0.39]], "relaxed_in": "r²SCAN", "starting_structure": "a measured one from the Crystallography Open Database"}, "ground_state": {"method": "r²SCAN", "program": "our DFT code", "energy_above_hull_meV_per_atom": 0, "magnetic_order": "none"}, "notes_on_the_results": {"notes": ["VASP then ran DD-RSH-CAM on two of the defect's structures and on the perfect cell, with the atoms held. Those are the states that were stable in r²SCAN or might become so, and the hybrid hasn't tested any other charge. The valence-band top is the perfect cell's highest level, moved by r²SCAN's step from its k-point to the true top, and the gap of 1.4 eV is DD-RSH-CAM's by our DFT code. These values leave out spin–orbit coupling, which hardly changes the ground state's gap. DD-RSH-CAM's share of exact exchange falls from 100% at short range to 6% at long range, which is the inverse of the crystal's electronic permittivity, and is half way between at 0.3 Å. Where a band edge is made of d levels whose shell isn't full, DD-RSH-CAM's gap can be far too wide: by 1 to 3 eV in the monoxides from MnO to NiO (Liu et al., 2020, J. Phys.: Condens. Matter 32, 015502). In our tests it is 0.7 eV too wide in TiO₂, whose shell is empty, and in LiCoO₂, whose cobalt has no moment, it is 6.5 eV where HSE06 gives 4.2.", "As the Fermi level rises through the gap, the defect's charge goes from 0 to −1. (0/−1) is shallow: no deeper state of its hole was found, and a hydrogen-like model with a calculated band mass of 0.24 free-electron masses binds it by under 0.01 eV. No positive state was found to be stable in the gap.", "Counting from the valence-band top, the study from r²SCAN's energies, in HSE06's gap of 1.7 eV, has (0/−1) shallow, under 0.01 eV from the valence-band top by a hydrogen-like model.", "At a charge of −1, it has 1 P at 2.23 Å and 3 Pt at 2.42 Å, where P had 1 P at 2.18 Å and 3 Pt at 2.40 Å.", "In DD-RSH-CAM some of the charge is in a band at a charge of 0, so that state is left out.", "These further numbers aren't settled. A state at a charge of 0 isn't counted, since some of the charge is in a band. If it is counted, then by DD-RSH-CAM's own states, at 0 and −1, (0/−1) lies 0.14 eV inside the valence band. The energy of so spread a hole depends on the cell. At its one k-point, the perfect crystal's highest filled level lies 0.57 eV below the valence-band top, and the hole gains up to 0.13 eV by exchange with itself.", "The remaining notes are on the crystal's structure and ground state.", "Learned potentials relaxed some other structures of this formula and put them higher, and DFT didn't calculate them, so one may still be lower."]}, "run_times": {"this_property": ["Our DFT code, r²SCAN DFPT permittivity and Born charges with their ground state (12 atoms, 5×5×5 k-mesh, 8×8×8 k-mesh for the density and further k-points of its own for the field's response): 30 s on 16 vCPUs (AMD EPYC).", "Our DFT code, RPA@r²SCAN dielectric matrix at one q-point with its ground state (12 atoms, 4 k-points, 783 empty bands, 150 eV screening cutoff): 12 s on 16 vCPUs (AMD EPYC).", "Our DFT code, DD-RSH-CAM single point (12 atoms, 5×5×5 k-mesh): 31 s on 16 vCPUs (AMD EPYC).", "Our DFT code, DD-RSH-CAM's screened stand-in single point with band energies (12 atoms, 5×5×5 k-mesh, bands at 4 k-points): 1.7 min on 16 vCPUs (AMD EPYC).", "Our DFT code, r²SCAN single point (12 atoms, 54 k-points): 6 s on 4 vCPUs (AMD EPYC).", "Our DFT code, HSE06 single point with band energies (12 atoms, 5×5×5 k-mesh, bands at 4 k-points): 63 s on 16 vCPUs (AMD EPYC).", "Our DFT code, r²SCAN single point with band energies (12 atoms, 5×5×5 k-mesh, bands at 4 k-points): 5 s on 4 vCPUs (AMD EPYC).", "Our DFT code, r²SCAN DFPT Γ-point phonons, permittivity and Born charges with their ground state (12 atoms, 5×5×5 k-mesh, 8×8×8 k-mesh for the density and further k-points of its own for the field's response): 48 s on 16 vCPUs (AMD EPYC).", "pydefect, finite-size charge corrections, 8 runs: 2 s each on 4 vCPUs, summing to 16 s.", "Its runs, timed or not, include those on the perfect crystal, and the semilocal search for the defect's structures."]}}